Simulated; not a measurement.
{"series": "Gases in amorphous HfAl₂O₅", "what_changes": "the gas", "about": "These values are gathered from the members' own records, and the series may have further members that aren't given here. A pair of members is compared in the methods that have both. The methods disagree on it if two put it in opposite orders, each by more than any stated margin, and it's otherwise too close to tell if one is within that margin. Signs are counted likewise. A percentage is null where the mean size is within the margin. Agreement between methods doesn't show that they're right.", "quantities": [{"quantity": "the energy of solution at the lowest site, above the free gas, in eV", "methods_and_checks": ["Plane-wave PAW DFT in VASP 6.6.1, at Γ, as medians over up to five periodic amorphous cells of about 100 to 150 atoms, each with one whole, neutral molecule or atom of the gas. The cells were quenched by a learned potential, or built by bond switching with an assumed chemistry, and then relaxed by DFT. A learned potential proposed the sites and paths, with N₂ standing in for O₂ and NO, and r²SCAN+rVV10 converged those that decide. The other methods are single points at its structures, and r²SCAN alone lacks long-range dispersion. There is no zero-point or thermal term. Only the whole gas is followed. One that reacts with a film may be held more tightly, or pass through in another form, which these values leave out. r²SCAN+rVV10's medians, with zero-point energy, were compared with measurements by marks that were set beforehand. For He, Ne, H₂, O₂, Ar and N₂ in plain, melt-quenched amorphous SiO₂ they're 0.07 eV from silica glass's heats of solution on average, and five bind too strongly. That passes the mark of 0.1 eV, but is 64% of their mean size, so it shows little more than that they're small. SiO₂ of ordinary density that was built by bond switching does the same. No other member was checked."], "members": [{"member": "He", "note": "In 5 of 5 cells, r²SCAN+rVV10 gives 0.39, 0.27, 0.26, 0.29 and 0.14.", "r²SCAN+rVV10": 0.27, "rev-vdW-DF2": 0.34, "PBE0-D3(BJ)": 0.27, "r²SCAN": 0.33}, {"member": "Ne", "note": "In 5 of 5 cells, r²SCAN+rVV10 gives 0.65, 0.48, 0.45, 0.51 and 0.18.", "r²SCAN+rVV10": 0.48, "rev-vdW-DF2": 0.7, "PBE0-D3(BJ)": 0.65, "r²SCAN": 0.63}, {"member": "Ar", "note": "In 5 of 5 cells, r²SCAN+rVV10 gives 1.89, 1.44, 1.83, 1.15 and 1.07. Doubts: the film settled round the gas.", "r²SCAN+rVV10": 1.44, "rev-vdW-DF2": 1.65, "PBE0-D3(BJ)": 1.51, "r²SCAN": 1.76}, {"member": "Kr", "note": "In 5 of 5 cells, r²SCAN+rVV10 gives 2.54, 1.42, 2.75, 1.73 and 1.62. Doubts: the film settled round the gas.", "r²SCAN+rVV10": 1.73, "rev-vdW-DF2": 1.94, "PBE0-D3(BJ)": 1.65, "r²SCAN": 2.12}, {"member": "H₂", "note": "In 5 of 5 cells, r²SCAN+rVV10 gives 0.54, 0.34, 0.22, 0.24 and 0.13. Doubts: the gas sometimes reacted with the film in the learned potential.", "r²SCAN+rVV10": 0.24, "rev-vdW-DF2": 0.33, "PBE0-D3(BJ)": 0.19, "r²SCAN": 0.36}, {"member": "H₂O", "note": "In 5 of 5 cells, r²SCAN+rVV10 gives -0.82, -0.48, -0.47, -0.56 and -1.06. Doubts: the gas often reacted with the film in the learned potential; the film settled round the gas.", "r²SCAN+rVV10": -0.56, "rev-vdW-DF2": -0.31, "PBE0-D3(BJ)": -0.48, "r²SCAN": -0.29}, {"member": "N₂", "note": "In 5 of 5 cells, r²SCAN+rVV10 gives 1.74, 0.81, 1.77, 0.65 and 0.74. Doubts: the gas sometimes reacted with the film in the learned potential; the film settled round the gas.", "r²SCAN+rVV10": 0.81, "rev-vdW-DF2": 0.93, "PBE0-D3(BJ)": 0.97, "r²SCAN": 1.2}, {"member": "O₂", "note": "In 5 of 5 cells, r²SCAN+rVV10 gives 1.35, 0.61, 1.52, 0.18 and 0.54. Doubts: the gas is partly an ion; spin has passed to the film.", "r²SCAN+rVV10": 0.61, "rev-vdW-DF2": 0.75, "PBE0-D3(BJ)": 1.04, "r²SCAN": 0.99}], "agreement": {"margin": 0.05, "all methods but r²SCAN": {"on_each_member's_sign": {"agree": 8, "disagree": 0}, "on_each_pair's_order": {"agree": 25, "disagree": 1, "too_close_to_tell": 2}}, "all methods": {"on_each_member's_sign": {"agree": 8, "disagree": 0}, "on_each_pair's_order": {"agree": 25, "disagree": 1, "too_close_to_tell": 2}}, "rev-vdW-DF2 against r²SCAN+rVV10": {"on_each_member's_sign": {"agree": 8, "disagree": 0}, "on_each_pair's_order": {"agree": 26, "disagree": 0, "too_close_to_tell": 2}, "mean_difference": 0.164, "mean_absolute_difference_as_percent_of_the_mean_size": 21.3, "mean_absolute_difference_in_changes_between_members_as_percent_of_their_mean_size": 9.5}, "PBE0-D3(BJ) against r²SCAN+rVV10": {"on_each_member's_sign": {"agree": 8, "disagree": 0}, "on_each_pair's_order": {"agree": 26, "disagree": 1, "too_close_to_tell": 1}, "mean_difference": 0.0975, "mean_absolute_difference_as_percent_of_the_mean_size": 16.9, "mean_absolute_difference_in_changes_between_members_as_percent_of_their_mean_size": 21.7}, "r²SCAN against r²SCAN+rVV10": {"on_each_member's_sign": {"agree": 8, "disagree": 0}, "on_each_pair's_order": {"agree": 27, "disagree": 0, "too_close_to_tell": 1}, "mean_difference": 0.26, "mean_absolute_difference_as_percent_of_the_mean_size": 33.9, "mean_absolute_difference_in_changes_between_members_as_percent_of_their_mean_size": 18.5}}}, {"quantity": "the barrier to permeation, which is the highest energy on the lowest endless path minus the free gas's, in eV", "methods_and_checks": ["Plane-wave PAW DFT in VASP 6.6.1, at Γ, as medians over up to five periodic amorphous cells of about 100 to 150 atoms, each with one whole, neutral molecule or atom of the gas. The cells were quenched by a learned potential, or built by bond switching with an assumed chemistry, and then relaxed by DFT. A learned potential proposed the sites and paths, with N₂ standing in for O₂ and NO, and r²SCAN+rVV10 converged those that decide. The other methods are single points at its structures, and r²SCAN alone lacks long-range dispersion. There is no zero-point or thermal term. Only the whole gas is followed. One that reacts with a film may be held more tightly, or pass through in another form, which these values leave out. r²SCAN+rVV10's medians, with zero-point energy, were compared with measurements by marks that were set beforehand. Plain, melt-quenched amorphous SiO₂ passes, against silica glass. For He, Ne, H₂, O₂, Ar and N₂ the barriers to diffusion are off by 0.11 eV (14%) on average, and the permeabilities, at 200 to 1,000 °C, by a factor of 5. With Kr too, the permeabilities' activation energies are off by 0.16 eV (19%). Ar's barriers are too high, and O₂'s and N₂'s too low. SiO₂ of ordinary density that was built by bond switching is too open: its permeabilities are about 30 times too high, and their activation energies just miss their mark of 25%. A looser set of four barriers to diffusion, whose real films may differ from these cells, is off by 44%, and misses its mark of 35%. He's in amorphous ZrSiO₄ is within 1%, and water's is too low by under 10% in SiO₂ and by about a quarter in porous SiCOH, but H₂'s in hydrogenated carbon is six times too high. Against membranes that probably have pores or defects, with no mark, the activation energies of He and H₂ in SiC:H are six to eight times too high, and in the most methylated SiCOH, He's is about 20% too high and CO₂'s a third of the measured one. So a deposited film may pass a gas far more easily than these cells do. No other member was checked."], "members": [{"member": "He", "note": "In 5 of 5 cells, r²SCAN+rVV10 gives 1.15, 1.67, 2.11, 1.61 and 1.22.", "r²SCAN+rVV10": 1.61, "rev-vdW-DF2": 1.69, "PBE0-D3(BJ)": 1.57, "r²SCAN": 1.67}, {"member": "Ne", "note": "In 5 of 5 cells, r²SCAN+rVV10 gives 1.80, 2.82, 3.34, 2.97 and 2.34. Doubts: a relaxation failed; a cell's highest top wasn't reached.", "r²SCAN+rVV10": 2.82, "rev-vdW-DF2": 2.95, "PBE0-D3(BJ)": 3.07, "r²SCAN": 2.99}, {"member": "Ar", "note": "In 5 of 5 cells, r²SCAN+rVV10 gives 4.70, 5.24, 5.52, 5.25 and 4.91. Doubts: the film settled round the gas; a lower path may have been missed; a cell's value may be too low.", "r²SCAN+rVV10": 5.24, "rev-vdW-DF2": 5.33, "PBE0-D3(BJ)": 5.16, "r²SCAN": 5.54}, {"member": "Kr", "note": "In 5 of 5 cells, r²SCAN+rVV10 gives 6.60, 5.72, 6.91, 7.59 and 5.99. Doubts: a cell's value may be too low; a lower path may have been missed; the film settled round the gas.", "r²SCAN+rVV10": 6.6, "rev-vdW-DF2": 6.51, "PBE0-D3(BJ)": 6.44, "r²SCAN": 7.0}, {"member": "H₂", "note": "In 4 of 5 cells, r²SCAN+rVV10 gives 1.40, 1.90, 2.25 and 1.39. Doubts: the gas sometimes reacted with the film in DFT; the cells with no path may be the higher ones; a cell's value may be too low.", "r²SCAN+rVV10": 1.65, "rev-vdW-DF2": 1.77, "PBE0-D3(BJ)": 1.52, "r²SCAN": 1.77}, {"member": "H₂O", "note": "In 2 of 5 cells, r²SCAN+rVV10 gives 1.30 and 1.95. Doubts: the gas sometimes reacted with the film in DFT, and often in the learned potential; the cells with no path may be the higher ones; the film settled round the gas; in DFT the gas reacts on its path.", "r²SCAN+rVV10": 1.62, "rev-vdW-DF2": 1.84, "PBE0-D3(BJ)": 1.68, "r²SCAN": 1.89}, {"member": "N₂", "note": "In 5 of 5 cells, r²SCAN+rVV10 gives 4.20, 4.44, 5.50, 5.42 and 4.63. Doubts: the gas sometimes reacted with the film in the learned potential; the film settled round the gas; the gas is partly an ion; a cell's value may be too low; a lower path may have been missed; in DFT the gas reacts on its path.", "r²SCAN+rVV10": 4.63, "rev-vdW-DF2": 4.69, "PBE0-D3(BJ)": 4.86, "r²SCAN": 4.97}, {"member": "O₂", "note": "In 5 of 5 cells, r²SCAN+rVV10 gives 3.11, 3.46, 4.64, 4.23 and 3.28. Doubts: the gas sometimes reacted with the film in DFT; the gas is partly an ion; a cell's value is only a lower bound; a lower path may have been missed; spin has passed to the film; a cell's value may be too low; a relaxation failed; another electronic state may be lower.", "r²SCAN+rVV10": 3.46, "rev-vdW-DF2": 3.54, "PBE0-D3(BJ)": 4.0, "r²SCAN": 3.8}], "agreement": {"margin": 0.05, "all methods but r²SCAN": {"on_each_member's_sign": {"agree": 8, "disagree": 0}, "on_each_pair's_order": {"agree": 25, "disagree": 0, "too_close_to_tell": 3}}, "all methods": {"on_each_member's_sign": {"agree": 8, "disagree": 0}, "on_each_pair's_order": {"agree": 25, "disagree": 0, "too_close_to_tell": 3}}, "rev-vdW-DF2 against r²SCAN+rVV10": {"on_each_member's_sign": {"agree": 8, "disagree": 0}, "on_each_pair's_order": {"agree": 25, "disagree": 0, "too_close_to_tell": 3}, "mean_difference": 0.0863, "mean_absolute_difference_as_percent_of_the_mean_size": 3.1, "mean_absolute_difference_in_changes_between_members_as_percent_of_their_mean_size": 4.2}, "PBE0-D3(BJ) against r²SCAN+rVV10": {"on_each_member's_sign": {"agree": 8, "disagree": 0}, "on_each_pair's_order": {"agree": 25, "disagree": 0, "too_close_to_tell": 3}, "mean_difference": 0.0838, "mean_absolute_difference_as_percent_of_the_mean_size": 5.4, "mean_absolute_difference_in_changes_between_members_as_percent_of_their_mean_size": 12.5}, "r²SCAN against r²SCAN+rVV10": {"on_each_member's_sign": {"agree": 8, "disagree": 0}, "on_each_pair's_order": {"agree": 25, "disagree": 0, "too_close_to_tell": 3}, "mean_difference": 0.25, "mean_absolute_difference_as_percent_of_the_mean_size": 7.2, "mean_absolute_difference_in_changes_between_members_as_percent_of_their_mean_size": 6.4}}}, {"quantity": "the barrier to diffusion, which is the highest energy on the lowest endless path minus the lowest site's, in eV", "methods_and_checks": ["Plane-wave PAW DFT in VASP 6.6.1, at Γ, as medians over up to five periodic amorphous cells of about 100 to 150 atoms, each with one whole, neutral molecule or atom of the gas. The cells were quenched by a learned potential, or built by bond switching with an assumed chemistry, and then relaxed by DFT. A learned potential proposed the sites and paths, with N₂ standing in for O₂ and NO, and r²SCAN+rVV10 converged those that decide. The other methods are single points at its structures, and r²SCAN alone lacks long-range dispersion. There is no zero-point or thermal term. Only the whole gas is followed. One that reacts with a film may be held more tightly, or pass through in another form, which these values leave out. r²SCAN+rVV10's medians, with zero-point energy, were compared with measurements by marks that were set beforehand. Plain, melt-quenched amorphous SiO₂ passes, against silica glass. For He, Ne, H₂, O₂, Ar and N₂ the barriers to diffusion are off by 0.11 eV (14%) on average, and the permeabilities, at 200 to 1,000 °C, by a factor of 5. With Kr too, the permeabilities' activation energies are off by 0.16 eV (19%). Ar's barriers are too high, and O₂'s and N₂'s too low. SiO₂ of ordinary density that was built by bond switching is too open: its permeabilities are about 30 times too high, and their activation energies just miss their mark of 25%. A looser set of four barriers to diffusion, whose real films may differ from these cells, is off by 44%, and misses its mark of 35%. He's in amorphous ZrSiO₄ is within 1%, and water's is too low by under 10% in SiO₂ and by about a quarter in porous SiCOH, but H₂'s in hydrogenated carbon is six times too high. Against membranes that probably have pores or defects, with no mark, the activation energies of He and H₂ in SiC:H are six to eight times too high, and in the most methylated SiCOH, He's is about 20% too high and CO₂'s a third of the measured one. So a deposited film may pass a gas far more easily than these cells do. No other member was checked."], "members": [{"member": "He", "note": "In 5 of 5 cells, r²SCAN+rVV10 gives 0.77, 1.40, 1.85, 1.32 and 1.08.", "r²SCAN+rVV10": 1.32, "rev-vdW-DF2": 1.35, "PBE0-D3(BJ)": 1.29, "r²SCAN": 1.32}, {"member": "Ne", "note": "In 5 of 5 cells, r²SCAN+rVV10 gives 1.15, 2.34, 2.90, 2.46 and 2.15. Doubts: a relaxation failed; a cell's highest top wasn't reached.", "r²SCAN+rVV10": 2.34, "rev-vdW-DF2": 2.24, "PBE0-D3(BJ)": 2.42, "r²SCAN": 2.36}, {"member": "Ar", "note": "In 5 of 5 cells, r²SCAN+rVV10 gives 2.80, 3.79, 3.69, 4.10 and 3.84. Doubts: the film settled round the gas; a lower path may have been missed; a cell's value may be too low.", "r²SCAN+rVV10": 3.79, "rev-vdW-DF2": 3.71, "PBE0-D3(BJ)": 3.64, "r²SCAN": 3.78}, {"member": "Kr", "note": "In 5 of 5 cells, r²SCAN+rVV10 gives 4.05, 4.31, 4.16, 5.86 and 4.37. Doubts: a cell's value may be too low; a lower path may have been missed; the film settled round the gas.", "r²SCAN+rVV10": 4.31, "rev-vdW-DF2": 4.11, "PBE0-D3(BJ)": 4.08, "r²SCAN": 4.25}, {"member": "H₂", "note": "In 4 of 5 cells, r²SCAN+rVV10 gives 0.86, 1.56, 2.02 and 1.26. Doubts: the gas sometimes reacted with the film in DFT; the cells with no path may be the higher ones; a cell's value may be too low.", "r²SCAN+rVV10": 1.41, "rev-vdW-DF2": 1.46, "PBE0-D3(BJ)": 1.35, "r²SCAN": 1.4}, {"member": "H₂O", "note": "In 2 of 5 cells, r²SCAN+rVV10 gives 2.12 and 3.00. Doubts: the gas sometimes reacted with the film in DFT, and often in the learned potential; the cells with no path may be the higher ones; the film settled round the gas; in DFT the gas reacts on its path.", "r²SCAN+rVV10": 2.56, "rev-vdW-DF2": 2.62, "PBE0-D3(BJ)": 2.46, "r²SCAN": 2.53}, {"member": "N₂", "note": "In 5 of 5 cells, r²SCAN+rVV10 gives 2.46, 3.63, 3.72, 4.77 and 3.89. Doubts: the gas sometimes reacted with the film in the learned potential; the film settled round the gas; the gas is partly an ion; a cell's value may be too low; a lower path may have been missed; in DFT the gas reacts on its path.", "r²SCAN+rVV10": 3.72, "rev-vdW-DF2": 3.68, "PBE0-D3(BJ)": 3.75, "r²SCAN": 3.72}, {"member": "O₂", "note": "In 5 of 5 cells, r²SCAN+rVV10 gives 1.76, 2.84, 3.12, 4.05 and 2.74. Doubts: the gas sometimes reacted with the film in DFT; the gas is partly an ion; a cell's value is only a lower bound; a lower path may have been missed; spin has passed to the film; a cell's value may be too low; a relaxation failed; another electronic state may be lower.", "r²SCAN+rVV10": 2.84, "rev-vdW-DF2": 2.84, "PBE0-D3(BJ)": 3.19, "r²SCAN": 2.81}], "agreement": {"margin": 0.05, "all methods but r²SCAN": {"on_each_member's_sign": {"agree": 8, "disagree": 0}, "on_each_pair's_order": {"agree": 26, "disagree": 1, "too_close_to_tell": 1}}, "all methods": {"on_each_member's_sign": {"agree": 8, "disagree": 0}, "on_each_pair's_order": {"agree": 26, "disagree": 1, "too_close_to_tell": 1}}, "rev-vdW-DF2 against r²SCAN+rVV10": {"on_each_member's_sign": {"agree": 8, "disagree": 0}, "on_each_pair's_order": {"agree": 27, "disagree": 0, "too_close_to_tell": 1}, "mean_difference": -0.035, "mean_absolute_difference_as_percent_of_the_mean_size": 2.5, "mean_absolute_difference_in_changes_between_members_as_percent_of_their_mean_size": 7.9}, "PBE0-D3(BJ) against r²SCAN+rVV10": {"on_each_member's_sign": {"agree": 8, "disagree": 0}, "on_each_pair's_order": {"agree": 26, "disagree": 1, "too_close_to_tell": 1}, "mean_difference": -0.0137, "mean_absolute_difference_as_percent_of_the_mean_size": 4.6, "mean_absolute_difference_in_changes_between_members_as_percent_of_their_mean_size": 15.1}, "r²SCAN against r²SCAN+rVV10": {"on_each_member's_sign": {"agree": 8, "disagree": 0}, "on_each_pair's_order": {"agree": 28, "disagree": 0}, "mean_difference": -0.015, "mean_absolute_difference_as_percent_of_the_mean_size": 0.7, "mean_absolute_difference_in_changes_between_members_as_percent_of_their_mean_size": 2.1}}}]}